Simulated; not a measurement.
{"material": "amorphous Al₀.₇P₀.₃O₁.₈ on InAs", "family": "amorphous insulators on silicon, germanium and other cubic channels", "design": {"channel": "InAs", "host": "Al", "guest": "P", "share": 0.3, "nitrogen": 0}, "what": "one periodic stack of amorphous Al₀.₇P₀.₃O₁.₈ and InAs(001), with two interfaces", "formula": "Al45In48As40O127P19", "method": "A stack is periodic, with two abrupt interfaces on InAs(001), and has no native oxide, interlayer, hydrogen or fixed charge. Both of the channel's faces end in In. The insulator has just enough extra anions to take the electrons of the faces' cut bonds. The insulator was melted and quenched between the faces by the learned potential PET-MAD, with every mass set to 25 u, under restraints that keep the channel whole, its back bonds free of anions, the anions apart and the film unpolarised. Then r²SCAN relaxed it for up to about eight steps at one k-point, with the channel's inner planes held, and lined up the two sides by the potentials at their atoms. The insulator's edges are medians over 6 cells of the glass alone, which PET-MAD quenched and r²SCAN relaxed. They are from PBE0 with 1/ε∞ of exact exchange, in one snapshot of PET-MAD's zero-point and 300 K vibrations. The channel's edges are HSE06's at r²SCAN's lattice, with the valence edge raised as spin–orbit coupling raises r²SCAN's. The code is our DFT code, but for the channel's lattice and spin–orbit shift and the glass's ε∞, which are VASP's.", "check_against_measurements": {"summary": "This method failed its check, against internal photoemission from one group on 12 channels and photoemission from seven groups on silicon. Between channels, a change in the insulator's conduction edge over the channel's valence edge was 0.68 eV off (root mean square), where 0.5 was allowed and predicting no change gives 0.70. A change of insulator was 0.69 eV off for electrons, against 0.64, and 0.87 for holes, against 0.92. Without silica, both were about twice as far off as predicting no change. Against internal photoemission, the conduction edges of insulators other than silica lay 0.5 eV too low on silicon, on average, and 0.5 eV too high on germanium. Barriers for holes were 0.7 eV too high on average, and Al₂O₃'s and HfO₂'s on silicon 0.9 to 2.3 eV too high. Nine of the alloy channels weren't compared, SiGe among them. The channel's gap, which the barrier for electrons subtracts, is unchecked, as are the density, the permittivity and the bonds.", "properties": {}}, "caveats": ["The potential feels no long-range field, and it sets where the ions near the interface end up, and so the interface's dipole. Melting eight pairs again in r²SCAN moved their mean barriers by up to 0.7 eV, and the standard errors leave that out.", "A stack has a gap if r²SCAN gives it over 0.3 eV at its one k-point. The others are averaged in, and the mean is unsound if they are the majority.", "By our own rule, a cell is partly crystallised if its cations' strongest Bragg peak is over half a perfect crystal's. Glassy ones have 0.15 to 0.4 of it, and some lie between.", "The hybrid's gaps of these glasses can miss those of real films by about 2 eV either way. Silica's is 9.9 eV against a measured 8.9 (Afanas'ev and Stesmans, 2000)."], "against_photoemission": "This very pair wasn't compared. In the check's Al₂O₃ on InAs, the insulator's conduction edge over the channel's valence edge is 0.26 eV above one group's measured value, and the barrier for holes is 0.80 eV above what follows from that group's gap of the insulator. This design may miss by another amount.", "this_stack": {"electron_barrier_ev": 4.761, "hole_barrier_ev": 3.596, "r2scan_gap_at_one_k_point_ev": 1.207}, "mean_of_all_stacks": {"electron_barrier_ev": 4.582, "hole_barrier_ev": 3.776, "percent_with_a_gap": 80.0}, "partly_crystallised": false, "strongest_bragg_peak_of_the_cations": 0.15, "mean_atom_of_the_channel_faces": {"bonds_to_insulator_anions": 2.438, "bonds_to_insulator_cations": 0.5, "bonds_along_the_face": 0.0, "share_with_under_four_bonds": 0.062}, "largest_force_left_ev_angstrom": 0.378, "quench_ps": 13.8, "structure_from_learned_potential": {"lattice_angstrom": [[12.219, 0.0, 0.0], [0.0, 12.219, 0.0], [0.0, 0.0, 33.741]], "sites_fractional": [["In", 0.9787, 0.984, 0.4444], ["In", 0.2156, 0.217, 0.4476], ["In", 0.0169, 0.4248, 0.4684], ["In", 0.2892, 0.8082, 0.4573], ["In", 0.5097, 0.0067, 0.4623], ["In", 0.7571, 0.284, 0.4411], ["In", 0.4929, 0.5107, 0.4462], ["In", 0.7533, 0.7425, 0.442], ["As", 0.1217, 0.3681, 0.4044], ["As", 0.3775, 0.1153, 0.4096], ["As", 0.127, 0.8703, 0.4066], ["As", 0.3708, 0.6496, 0.4087], ["As", 0.6114, 0.3857, 0.401], ["As", 0.8649, 0.1286, 0.4044], ["As", 0.6144, 0.8772, 0.4073], ["As", 0.8923, 0.6071, 0.4114], ["In", 0.995, 0.2464, 0.3597], ["In", 0.2502, 0.9987, 0.3614], ["In", 0.9934, 0.7411, 0.3628], ["In", 0.2521, 0.5071, 0.3634], ["In", 0.4922, 0.2428, 0.3612], ["In", 0.7418, 0.995, 0.3617], ["In", 0.502, 0.754, 0.3603], ["In", 0.7583, 0.5096, 0.362], ["As", 0.125, 0.125, 0.3169], ["As", 0.375, 0.375, 0.3169], ["As", 0.125, 0.625, 0.3169], ["As", 0.375, 0.875, 0.3169], ["As", 0.625, 0.125, 0.3169], ["As", 0.875, 0.375, 0.3169], ["As", 0.625, 0.625, 0.3169], ["As", 0.875, 0.875, 0.3169], ["In", 0.0, 0.0, 0.2716], ["In", 0.25, 0.25, 0.2716], ["In", 0.0, 0.5, 0.2716], ["In", 0.25, 0.75, 0.2716], ["In", 0.5, 0.0, 0.2716], ["In", 0.75, 0.25, 0.2716], ["In", 0.5, 0.5, 0.2716], ["In", 0.75, 0.75, 0.2716], ["As", 0.125, 0.375, 0.2263], ["As", 0.375, 0.125, 0.2263], ["As", 0.125, 0.875, 0.2263], ["As", 0.375, 0.625, 0.2263], ["As", 0.625, 0.375, 0.2263], ["As", 0.875, 0.125, 0.2263], ["As", 0.625, 0.875, 0.2263], ["As", 0.875, 0.625, 0.2263], ["In", 0.0, 0.25, 0.1811], ["In", 0.25, 0.0, 0.1811], ["In", 0.0, 0.75, 0.1811], ["In", 0.25, 0.5, 0.1811], ["In", 0.5, 0.25, 0.1811], ["In", 0.75, 0.0, 0.1811], ["In", 0.5, 0.75, 0.1811], ["In", 0.75, 0.5, 0.1811], ["As", 0.125, 0.125, 0.1358], ["As", 0.375, 0.375, 0.1358], ["As", 0.125, 0.625, 0.1358], ["As", 0.375, 0.875, 0.1358], ["As", 0.625, 0.125, 0.1358], ["As", 0.875, 0.375, 0.1358], ["As", 0.625, 0.625, 0.1358], ["As", 0.875, 0.875, 0.1358], ["In", 0.9865, 0.0109, 0.0926], ["In", 0.2488, 0.2563, 0.0915], ["In", 0.9989, 0.5007, 0.0915], ["In", 0.2521, 0.7512, 0.09], ["In", 0.4927, 0.0078, 0.0936], ["In", 0.7453, 0.2574, 0.0879], ["In", 0.5101, 0.4924, 0.0892], ["In", 0.7451, 0.7561, 0.0898], ["As", 0.1322, 0.3857, 0.0463], ["As", 0.3786, 0.1364, 0.0474], ["As", 0.1144, 0.8865, 0.0507], ["As", 0.397, 0.6343, 0.048], ["As", 0.6182, 0.37, 0.0347], ["As", 0.8859, 0.1419, 0.0435], ["As", 0.6171, 0.8917, 0.049], ["As", 0.8732, 0.6224, 0.0434], ["In", 0.0384, 0.2456, 0.9974], ["In", 0.2423, 0.0129, 0.0084], ["In", 0.027, 0.7341, 0.0076], ["In", 0.2512, 0.5309, 0.0078], ["In", 0.4837, 0.2229, 0.9859], ["In", 0.7243, 0.0421, 0.0089], ["In", 0.4888, 0.7848, 0.9989], ["In", 0.7866, 0.4679, 0.9974], ["P", 0.5362, 0.1181, 0.8202], ["O", 0.1878, 0.8456, 0.9333], ["O", 0.8375, 0.7503, 0.9487], ["O", 0.32, 0.7082, 0.7232], ["O", 0.0583, 0.8251, 0.5522], ["P", 0.9099, 0.1918, 0.61], ["Al", 0.7572, 0.2256, 0.7055], ["O", 0.0313, 0.6253, 0.7581], ["O", 0.8626, 0.6652, 0.7948], ["O", 0.87, 0.8192, 0.6524], ["Al", 0.1788, 0.0464, 0.5087], ["O", 0.4651, 0.3092, 0.7319], ["O", 0.4968, 0.7136, 0.5405], ["O", 0.6389, 0.7773, 0.9656], ["O", 0.0837, 0.5474, 0.5074], ["Al", 0.8925, 0.9407, 0.7863], ["O", 0.6798, 0.0465, 0.4805], ["O", 0.7027, 0.0837, 0.8956], ["P", 0.6546, 0.9597, 0.5718], ["O", 0.0842, 0.1083, 0.4746], ["O", 0.1546, 0.0625, 0.9017], ["Al", 0.1728, 0.9266, 0.8931], ["O", 0.085, 0.0607, 0.5484], ["P", 0.8726, 0.2494, 0.8843], ["P", 0.6267, 0.6663, 0.7127], ["O", 0.1336, 0.304, 0.9379], ["O", 0.9137, 0.3568, 0.979], ["O", 0.0531, 0.7361, 0.632], ["P", 0.5982, 0.5163, 0.8203], ["O", 0.0855, 0.1125, 0.7048], ["O", 0.1599, 0.919, 0.65], ["O", 0.6685, 0.0836, 0.5626], ["O", 0.3685, 0.1805, 0.9422], ["Al", 0.781, 0.5455, 0.577], ["Al", 0.4465, 0.6602, 0.905], ["O", 0.938, 0.0357, 0.7505], ["O", 0.384, 0.523, 0.7528], ["O", 0.5222, 0.6809, 0.6876], ["O", 0.9934, 0.5134, 0.8169], ["O", 0.159, 0.1337, 0.9772], ["Al", 0.7655, 0.4575, 0.7259], ["O", 0.8714, 0.49, 0.7581], ["O", 0.978, 0.8162, 0.7138], ["O", 0.2836, 0.3363, 0.6996], ["P", 0.6589, 0.7659, 0.8745], ["Al", 0.2149, 0.1732, 0.9266], ["O", 0.2811, 0.5089, 0.5273], ["Al", 0.3646, 0.559, 0.8001], ["O", 0.0257, 0.1736, 0.624], ["Al", 0.7816, 0.9564, 0.4986], ["O", 0.5054, 0.1444, 0.5086], ["Al", 0.0948, 0.068, 0.6542], ["O", 0.7981, 0.8478, 0.7607], ["Al", 0.9891, 0.9478, 0.5523], ["Al", 0.4391, 0.844, 0.5446], ["O", 0.0263, 0.2225, 0.7619], ["O", 0.1683, 0.6256, 0.5718], ["Al", 0.1172, 0.4589, 0.8311], ["O", 0.2875, 0.7149, 0.6429], ["O", 0.8402, 0.4458, 0.5493], ["O", 0.1918, 0.341, 0.4975], ["P", 0.9872, 0.1402, 0.7313], ["O", 0.8744, 0.0093, 0.8326], ["O", 0.9724, 0.9873, 0.6572], ["Al", 0.7272, 0.7318, 0.7892], ["O", 0.5365, 0.7579, 0.8818], ["O", 0.8443, 0.4133, 0.4669], ["O", 0.9407, 0.6912, 0.8778], ["Al", 0.2843, 0.8625, 0.6299], ["O", 0.7155, 0.8953, 0.5387], ["Al", 0.193, 0.8168, 0.5409], ["Al", 0.381, 0.6521, 0.6793], ["O", 0.0558, 0.4914, 0.9392], ["O", 0.5519, 0.2864, 0.9177], ["O", 0.2866, 0.1325, 0.4991], ["O", 0.2652, 0.2019, 0.7706], ["O", 0.6581, 0.6002, 0.5572], ["O", 0.2671, 0.8671, 0.8544], ["O", 0.5321, 0.5402, 0.5037], ["O", 0.7, 0.9332, 0.612], ["P", 0.937, 0.5726, 0.782], ["O", 0.4564, 0.0527, 0.7951], ["Al", 0.9221, 0.7641, 0.6056], ["P", 0.2594, 0.7463, 0.8455], ["P", 0.2935, 0.7829, 0.7568], ["O", 0.2249, 0.1273, 0.6391], ["O", 0.4201, 0.8827, 0.493], ["O", 0.7906, 0.2726, 0.9192], ["O", 0.8111, 0.2261, 0.846], ["O", 0.4148, 0.3592, 0.8664], ["O", 0.7106, 0.2863, 0.6602], ["Al", 0.9874, 0.1517, 0.5219], ["Al", 0.2594, 0.4176, 0.6558], ["Al", 0.3908, 0.428, 0.717], ["O", 0.8381, 0.4305, 0.6815], ["O", 0.0411, 0.908, 0.8725], ["O", 0.204, 0.9096, 0.5009], ["Al", 0.0384, 0.7694, 0.7571], ["O", 0.4837, 0.5685, 0.8286], ["O", 0.5312, 0.9322, 0.5681], ["O", 0.0945, 0.0905, 0.8217], ["P", 0.5887, 0.6402, 0.523], ["O", 0.5841, 0.0513, 0.6657], ["O", 0.7097, 0.3274, 0.7386], ["Al", 0.6682, 0.1919, 0.924], ["Al", 0.4403, 0.0566, 0.6638], ["O", 0.3915, 0.9344, 0.6479], ["O", 0.909, 0.0214, 0.513], ["O", 0.3067, 0.8446, 0.5729], ["O", 0.6134, 0.7138, 0.7544], ["O", 0.1631, 0.5138, 0.6457], ["Al", 0.3844, 0.1886, 0.5304], ["O", 0.1786, 0.6792, 0.9882], ["O", 0.9412, 0.3562, 0.8855], ["O", 0.8336, 0.5258, 0.9376], ["P", 0.3089, 0.1986, 0.6185], ["Al", 0.843, 0.6488, 0.9099], ["Al", 0.8391, 0.3471, 0.5157], ["P", 0.1812, 0.5918, 0.5289], ["P", 0.6469, 0.0146, 0.7021], ["O", 0.9049, 0.1919, 0.5645], ["O", 0.3142, 0.7145, 0.7999], ["P", 0.1584, 0.4262, 0.9286], ["O", 0.9679, 0.2829, 0.5028], ["O", 0.5851, 0.4456, 0.7836], ["O", 0.8813, 0.3155, 0.6218], ["O", 0.9473, 0.1503, 0.8927], ["Al", 0.4184, 0.2248, 0.8929], ["O", 0.5717, 0.9473, 0.7291], ["O", 0.6897, 0.8067, 0.8335], ["O", 0.7807, 0.9369, 0.9657], ["O", 0.1763, 0.4414, 0.8836], ["Al", 0.1396, 0.2002, 0.7948], ["P", 0.7403, 0.8312, 0.9483], ["O", 0.1416, 0.7086, 0.8416], ["O", 0.6816, 0.1175, 0.7251], ["Al", 0.0109, 0.7828, 0.8495], ["O", 0.634, 0.148, 0.973], ["O", 0.3299, 0.155, 0.5763], ["Al", 0.3385, 0.2211, 0.7287], ["O", 0.3794, 0.3332, 0.5296], ["O", 0.7525, 0.9537, 0.6892], ["O", 0.7269, 0.7214, 0.6946], ["Al", 0.5274, 0.4183, 0.8916], ["Al", 0.0273, 0.8543, 0.6646], ["O", 0.8654, 0.6518, 0.5869], ["O", 0.3512, 0.4203, 0.463], ["O", 0.3953, 0.0894, 0.7139], ["O", 0.7264, 0.2588, 0.5042], ["O", 0.6542, 0.7016, 0.491], ["O", 0.8475, 0.8747, 0.4637], ["Al", 0.9285, 0.4204, 0.9324], ["O", 0.5538, 0.2318, 0.8024], ["O", 0.6469, 0.0596, 0.8187], ["O", 0.2578, 0.4883, 0.8215], ["Al", 0.0137, 0.0507, 0.8599], ["O", 0.629, 0.4453, 0.8561], ["O", 0.9896, 0.8357, 0.8], ["O", 0.6825, 0.6019, 0.8128], ["Al", 0.2698, 0.7767, 0.9644], ["O", 0.7339, 0.4612, 0.6186], ["O", 0.2736, 0.2296, 0.8814], ["O", 0.8951, 0.1946, 0.7067], ["O", 0.7102, 0.8576, 0.903], ["O", 0.4955, 0.5341, 0.9169], ["O", 0.654, 0.5425, 0.7147], ["Al", 0.2738, 0.3503, 0.8525], ["O", 0.902, 0.9078, 0.5889], ["O", 0.1472, 0.3212, 0.8243], ["O", 0.4873, 0.1301, 0.8617], ["Al", 0.824, 0.8261, 0.7053], ["Al", 0.5808, 0.3168, 0.763], ["O", 0.3659, 0.8805, 0.7594], ["O", 0.4167, 0.1849, 0.6413], ["O", 0.1749, 0.813, 0.7576], ["Al", 0.8371, 0.9634, 0.6342], ["P", 0.3016, 0.3979, 0.5035], ["O", 0.3744, 0.5074, 0.6724], ["O", 0.3276, 0.6733, 0.8717], ["O", 0.3368, 0.8741, 0.9959], ["Al", 0.1614, 0.641, 0.6258], ["O", 0.2777, 0.3205, 0.6171], ["O", 0.7128, 0.6605, 0.8881], ["P", 0.7862, 0.3769, 0.6448], ["O", 0.2259, 0.6993, 0.5091], ["O", 0.2601, 0.4645, 0.9505], ["Al", 0.7596, 0.0841, 0.8494], ["Al", 0.4459, 0.9944, 0.7491], ["O", 0.8253, 0.1135, 0.6264], ["Al", 0.6465, 0.1469, 0.5171], ["O", 0.3955, 0.7178, 0.9494]]}, "structure_after_r2scan": {"lattice_angstrom": [[12.219, 0.0, 0.0], [0.0, 12.219, 0.0], [0.0, 0.0, 33.741]], "sites_fractional": [["In", 0.9808, 0.9708, 0.4456], ["In", 0.2172, 0.2005, 0.4485], ["In", 0.0248, 0.4039, 0.4723], ["In", 0.295, 0.7951, 0.4592], ["In", 0.5128, 0.9927, 0.4644], ["In", 0.7585, 0.2708, 0.4422], ["In", 0.4934, 0.5013, 0.4476], ["In", 0.753, 0.731, 0.4427], ["As", 0.1237, 0.3576, 0.4061], ["As", 0.3816, 0.1058, 0.4103], ["As", 0.1303, 0.8596, 0.4075], ["As", 0.3712, 0.6402, 0.4095], ["As", 0.6145, 0.378, 0.4024], ["As", 0.8679, 0.1182, 0.4053], ["As", 0.616, 0.8694, 0.4081], ["As", 0.8931, 0.5988, 0.4118], ["In", 0.993, 0.2439, 0.3607], ["In", 0.247, 0.9947, 0.3625], ["In", 0.99, 0.7377, 0.3634], ["In", 0.2478, 0.501, 0.3644], ["In", 0.49, 0.2399, 0.362], ["In", 0.74, 0.9917, 0.362], ["In", 0.4988, 0.7505, 0.3608], ["In", 0.7562, 0.5065, 0.3626], ["As", 0.125, 0.125, 0.3169], ["As", 0.375, 0.375, 0.3169], ["As", 0.125, 0.625, 0.3169], ["As", 0.375, 0.875, 0.3169], ["As", 0.625, 0.125, 0.3169], ["As", 0.875, 0.375, 0.3169], ["As", 0.625, 0.625, 0.3169], ["As", 0.875, 0.875, 0.3169], ["In", 0.0, 0.0, 0.2716], ["In", 0.25, 0.25, 0.2716], ["In", 0.0, 0.5, 0.2716], ["In", 0.25, 0.75, 0.2716], ["In", 0.5, 0.0, 0.2716], ["In", 0.75, 0.25, 0.2716], ["In", 0.5, 0.5, 0.2716], ["In", 0.75, 0.75, 0.2716], ["As", 0.125, 0.375, 0.2263], ["As", 0.375, 0.125, 0.2263], ["As", 0.125, 0.875, 0.2263], ["As", 0.375, 0.625, 0.2263], ["As", 0.625, 0.375, 0.2263], ["As", 0.875, 0.125, 0.2263], ["As", 0.625, 0.875, 0.2263], ["As", 0.875, 0.625, 0.2263], ["In", 0.0, 0.25, 0.1811], ["In", 0.25, 0.0, 0.1811], ["In", 0.0, 0.75, 0.1811], ["In", 0.25, 0.5, 0.1811], ["In", 0.5, 0.25, 0.1811], ["In", 0.75, 0.0, 0.1811], ["In", 0.5, 0.75, 0.1811], ["In", 0.75, 0.5, 0.1811], ["As", 0.125, 0.125, 0.1358], ["As", 0.375, 0.375, 0.1358], ["As", 0.125, 0.625, 0.1358], ["As", 0.375, 0.875, 0.1358], ["As", 0.625, 0.125, 0.1358], ["As", 0.875, 0.375, 0.1358], ["As", 0.625, 0.625, 0.1358], ["As", 0.875, 0.875, 0.1358], ["In", 0.9924, 0.005, 0.0916], ["In", 0.2537, 0.2493, 0.0911], ["In", 0.9993, 0.5008, 0.0913], ["In", 0.2523, 0.7495, 0.0895], ["In", 0.4945, 0.0056, 0.0931], ["In", 0.7477, 0.2538, 0.0878], ["In", 0.5106, 0.4916, 0.0893], ["In", 0.747, 0.7531, 0.0892], ["As", 0.1335, 0.3816, 0.0481], ["As", 0.3758, 0.1245, 0.0459], ["As", 0.1182, 0.882, 0.0477], ["As", 0.3974, 0.6323, 0.048], ["As", 0.621, 0.3679, 0.0349], ["As", 0.8861, 0.1357, 0.044], ["As", 0.6142, 0.8838, 0.0481], ["As", 0.8753, 0.6204, 0.0422], ["In", 0.0384, 0.2431, 0.9999], ["In", 0.2441, 0.0023, 0.0011], ["In", 0.0283, 0.7298, 0.0045], ["In", 0.2546, 0.5205, 0.0087], ["In", 0.4921, 0.2221, 0.9895], ["In", 0.7277, 0.0303, 0.0094], ["In", 0.486, 0.7779, 0.9968], ["In", 0.79, 0.4638, 0.9969], ["P", 0.5368, 0.0984, 0.8218], ["O", 0.1818, 0.7978, 0.9255], ["O", 0.8396, 0.7368, 0.949], ["O", 0.3148, 0.6857, 0.7243], ["O", 0.0644, 0.8054, 0.5527], ["P", 0.9147, 0.1703, 0.6125], ["Al", 0.7642, 0.2071, 0.707], ["O", 0.0433, 0.6092, 0.7596], ["O", 0.8699, 0.649, 0.7924], ["O", 0.8737, 0.799, 0.6547], ["Al", 0.1832, 0.0286, 0.5102], ["O", 0.4725, 0.2897, 0.7337], ["O", 0.5021, 0.6976, 0.5428], ["O", 0.6424, 0.7657, 0.9669], ["O", 0.0894, 0.5314, 0.5093], ["Al", 0.8915, 0.9207, 0.7862], ["O", 0.6846, 0.0313, 0.4825], ["O", 0.7044, 0.0675, 0.8975], ["P", 0.66, 0.9417, 0.5736], ["O", 0.0877, 0.0917, 0.4764], ["O", 0.2138, 0.0277, 0.9196], ["Al", 0.1862, 0.91, 0.8952], ["O", 0.0899, 0.0405, 0.5501], ["P", 0.8782, 0.2288, 0.8856], ["P", 0.6287, 0.6473, 0.715], ["O", 0.1384, 0.2959, 0.9385], ["O", 0.915, 0.3508, 0.9795], ["O", 0.0563, 0.7158, 0.6342], ["P", 0.6072, 0.498, 0.8216], ["O", 0.0911, 0.0913, 0.7068], ["O", 0.1643, 0.8984, 0.6524], ["O", 0.6754, 0.0654, 0.5642], ["O", 0.378, 0.1846, 0.9456], ["Al", 0.7849, 0.5259, 0.5775], ["Al", 0.45, 0.6428, 0.905], ["O", 0.9423, 0.0168, 0.7523], ["O", 0.3965, 0.5056, 0.7539], ["O", 0.5231, 0.6614, 0.6906], ["O", 0.9989, 0.4961, 0.8173], ["O", 0.1619, 0.1386, 0.9812], ["Al", 0.772, 0.4403, 0.7265], ["O", 0.8829, 0.4733, 0.7566], ["O", 0.9808, 0.7968, 0.7163], ["O", 0.2905, 0.3167, 0.7022], ["P", 0.6604, 0.7513, 0.8753], ["Al", 0.2286, 0.1658, 0.9316], ["O", 0.2846, 0.4891, 0.53], ["Al", 0.3737, 0.542, 0.801], ["O", 0.0304, 0.1522, 0.6264], ["Al", 0.7853, 0.9405, 0.5004], ["O", 0.5095, 0.1264, 0.5108], ["Al", 0.0999, 0.0458, 0.6562], ["O", 0.7988, 0.8293, 0.7617], ["Al", 0.9943, 0.9268, 0.5542], ["Al", 0.4445, 0.8277, 0.547], ["O", 0.0333, 0.2006, 0.7645], ["O", 0.1726, 0.6059, 0.5743], ["Al", 0.1248, 0.4435, 0.8309], ["O", 0.2909, 0.6949, 0.6446], ["O", 0.8486, 0.4293, 0.5498], ["O", 0.1957, 0.324, 0.4982], ["P", 0.9934, 0.1204, 0.7333], ["O", 0.8718, 0.9912, 0.8323], ["O", 0.9767, 0.9666, 0.6598], ["Al", 0.7317, 0.7119, 0.7904], ["O", 0.5383, 0.7443, 0.8827], ["O", 0.8521, 0.3953, 0.4676], ["O", 0.9417, 0.684, 0.8777], ["Al", 0.2887, 0.8422, 0.6322], ["O", 0.7192, 0.8769, 0.5401], ["Al", 0.1994, 0.7993, 0.5426], ["Al", 0.3827, 0.6314, 0.6813], ["O", 0.0564, 0.4815, 0.9375], ["O", 0.5606, 0.2726, 0.9174], ["O", 0.2912, 0.1136, 0.4998], ["O", 0.2723, 0.1829, 0.773], ["O", 0.6652, 0.5825, 0.556], ["O", 0.2755, 0.852, 0.8539], ["O", 0.5305, 0.5236, 0.5055], ["O", 0.7058, 0.9141, 0.6136], ["P", 0.9458, 0.5556, 0.7816], ["O", 0.4567, 0.0334, 0.7966], ["Al", 0.9246, 0.7432, 0.6086], ["P", 0.2645, 0.7311, 0.8462], ["P", 0.296, 0.7638, 0.7576], ["O", 0.2296, 0.1055, 0.6407], ["O", 0.4262, 0.8673, 0.4954], ["O", 0.7994, 0.2507, 0.9212], ["O", 0.8141, 0.2062, 0.8475], ["O", 0.4204, 0.3433, 0.8669], ["O", 0.7153, 0.2665, 0.6618], ["Al", 0.9911, 0.1319, 0.5245], ["Al", 0.2636, 0.3976, 0.6584], ["Al", 0.3986, 0.409, 0.7186], ["O", 0.8406, 0.4149, 0.6812], ["O", 0.0508, 0.9033, 0.8746], ["O", 0.2099, 0.8918, 0.5023], ["Al", 0.0433, 0.7538, 0.7598], ["O", 0.4938, 0.5532, 0.8292], ["O", 0.5365, 0.9157, 0.5705], ["O", 0.1039, 0.0763, 0.8264], ["P", 0.5903, 0.6235, 0.5237], ["O", 0.5886, 0.0323, 0.6674], ["O", 0.7177, 0.3098, 0.74], ["Al", 0.6725, 0.1772, 0.9256], ["Al", 0.4445, 0.0364, 0.6653], ["O", 0.3961, 0.9132, 0.6505], ["O", 0.914, 0.0016, 0.515], ["O", 0.312, 0.8274, 0.575], ["O", 0.6161, 0.6938, 0.7568], ["O", 0.1672, 0.4939, 0.6486], ["Al", 0.3871, 0.1707, 0.5316], ["O", 0.1804, 0.6667, 0.99], ["O", 0.9457, 0.336, 0.8861], ["O", 0.8357, 0.5126, 0.9362], ["P", 0.3122, 0.1785, 0.6201], ["Al", 0.8459, 0.6367, 0.9096], ["Al", 0.8429, 0.3302, 0.5166], ["P", 0.1866, 0.5744, 0.5313], ["P", 0.6522, 0.9964, 0.7036], ["O", 0.9087, 0.168, 0.5672], ["O", 0.3178, 0.6965, 0.8003], ["P", 0.1608, 0.4174, 0.9284], ["O", 0.9713, 0.2631, 0.5056], ["O", 0.5935, 0.4247, 0.7858], ["O", 0.886, 0.2945, 0.6236], ["O", 0.9539, 0.1291, 0.8925], ["Al", 0.4233, 0.2119, 0.8945], ["O", 0.5781, 0.9298, 0.7312], ["O", 0.6919, 0.7889, 0.834], ["O", 0.7851, 0.9236, 0.9663], ["O", 0.1812, 0.4294, 0.8834], ["Al", 0.1477, 0.1825, 0.7973], ["P", 0.7429, 0.8184, 0.9489], ["O", 0.1457, 0.6965, 0.8422], ["O", 0.6883, 0.0993, 0.7264], ["Al", 0.0197, 0.7748, 0.8523], ["O", 0.6371, 0.1384, 0.9747], ["O", 0.3301, 0.1384, 0.5772], ["Al", 0.3455, 0.2023, 0.7311], ["O", 0.3846, 0.3148, 0.5289], ["O", 0.7571, 0.9349, 0.6907], ["O", 0.7275, 0.7037, 0.6963], ["Al", 0.533, 0.4024, 0.8921], ["Al", 0.0317, 0.8336, 0.667], ["O", 0.8662, 0.6323, 0.5899], ["O", 0.3517, 0.4106, 0.464], ["O", 0.401, 0.0706, 0.7155], ["O", 0.7293, 0.2437, 0.5055], ["O", 0.6494, 0.6842, 0.4899], ["O", 0.8482, 0.8617, 0.4639], ["Al", 0.9309, 0.407, 0.9319], ["O", 0.5606, 0.2102, 0.8033], ["O", 0.6456, 0.036, 0.8211], ["O", 0.2657, 0.4711, 0.8214], ["Al", 0.0029, 0.0314, 0.8559], ["O", 0.637, 0.4284, 0.8578], ["O", 0.9929, 0.8228, 0.8023], ["O", 0.6941, 0.581, 0.8137], ["Al", 0.2685, 0.7551, 0.961], ["O", 0.7358, 0.4368, 0.6178], ["O", 0.2773, 0.2147, 0.8836], ["O", 0.9023, 0.1773, 0.709], ["O", 0.7127, 0.8438, 0.9035], ["O", 0.5004, 0.5179, 0.9172], ["O", 0.6586, 0.524, 0.7167], ["Al", 0.2789, 0.3343, 0.8538], ["O", 0.9082, 0.8867, 0.5913], ["O", 0.1531, 0.3052, 0.8252], ["O", 0.4877, 0.1141, 0.863], ["Al", 0.8268, 0.8061, 0.7068], ["Al", 0.5885, 0.2975, 0.7645], ["O", 0.3744, 0.8571, 0.7585], ["O", 0.4218, 0.1628, 0.6416], ["O", 0.1792, 0.8006, 0.7599], ["Al", 0.842, 0.9433, 0.6364], ["P", 0.3054, 0.3818, 0.5044], ["O", 0.3792, 0.4871, 0.6741], ["O", 0.3328, 0.6557, 0.8713], ["O", 0.3339, 0.8635, 0.9881], ["Al", 0.1646, 0.6205, 0.6282], ["O", 0.2809, 0.3, 0.62], ["O", 0.7141, 0.6461, 0.8891], ["P", 0.7896, 0.3569, 0.6454], ["O", 0.2334, 0.6808, 0.5116], ["O", 0.2607, 0.4592, 0.9505], ["Al", 0.7575, 0.0662, 0.8511], ["Al", 0.4506, 0.9745, 0.7505], ["O", 0.8297, 0.0938, 0.6298], ["Al", 0.6508, 0.1309, 0.5191], ["O", 0.3978, 0.6981, 0.9492]]}, "definitions": "The barrier for holes is the channel's valence edge less the insulator's, and that for electrons is the insulator's conduction edge less the channel's. By our own rule, the glass's valence edge passes over one filled level for every 20 anions, which in oxides usually puts it 0.2 to 0.7 eV under the highest, and with nitrogen can put it further. Its conduction edge passes over up to as many empty levels that are spread over fewer than ten atoms.", "run_times": ["r²SCAN and HSE06 on the channel's crystal in our DFT code (8 atoms): 52 s on 16 vCPUs (AMD EPYC).", "melt, quench and vibrations of the glass with PET-MAD, 6 runs (112 atoms): 2,508 to 2,716 s each on 4 vCPUs (AMD EPYC).", "r²SCAN relaxation of the glass in our DFT code, 6 runs (112 atoms): 93 to 296 s each on 16 vCPUs (AMD EPYC, Intel Xeon).", "levels of the glass in our DFT code, once with HSE06 and twice with dielectric-dependent PBE0, 6 runs (112 atoms): 156 to 320 s each on 16 vCPUs (AMD EPYC).", "melt and quench of the insulator on the channel with PET-MAD, 10 runs (279 atoms): 1,210 to 2,333 s each on 16 vCPUs (AMD EPYC).", "r²SCAN relaxation of the stack in our DFT code, 10 runs (279 atoms): 258 to 650 s each on 16 vCPUs (AMD EPYC, Intel Xeon)."]}